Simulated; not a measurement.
{"formula": "KCuZrSe3", "space_group": "Cmcm", "property": "spin–orbit splittings at the band edges", "method": {"name": "r²SCAN with spin–orbit coupling", "program": "dft", "known_error": "In our tests on 11 semiconductors with no atom heavier than tellurium, r²SCAN's split-off energies were typically 5% under the measured ones (in Carrier and Wei, arXiv:cond-mat/0403409), while its gaps are usually too narrow, and its spin splittings have had only one test against measurement (Sakano et al., arXiv:1205.3005)."}, "notes": ["The bands, and so the gap, were made self-consistent with spin–orbit coupling, with no atom moved.", "The crystal has an inversion, which with time reversal keeps every level twofold, so no band's spins are split.", "The remaining notes are on the crystal's structure and ground state.", "r²SCAN puts Cu's and Ag's filled d levels too high, so such a compound's gap is typically 0.6 to 1.1 eV too narrow, and can close."], "structure": {"cell": {"a": 3.898, "b": 14.682, "c": 10.206}, "sites": [["K", "4c", 0, 0.2519, 0.25], ["Cu", "4c", 0, 0.5328, 0.25], ["Zr", "4a", 0, 0, 0], ["Se", "4c", 0, 0.9328, 0.25], ["Se", "8f", 0, 0.3765, 0.5541]], "relaxed_in": "r²SCAN", "starting_structure": "a calculated one from the Materials Project"}, "values": {"r²SCAN_gap_without_the_coupling_eV": 0.51, "r²SCAN_gap_with_the_coupling_eV": 0.48, "valence_top_at": "Γ", "conduction_bottom_at": "Γ", "valence_spin_splitting_meV": 0, "valence_spin_splitting_coefficient_α_eV_Å": 0, "conduction_spin_splitting_meV": 0, "conduction_spin_splitting_coefficient_α_eV_Å": 0}, "measured": ["Measured: band gap 0.9 eV (powder, diffuse reflectance)."], "ground_state": {"method": "r²SCAN", "program": "dft", "energy_above_hull_meV_per_atom": 0, "magnetic_order": "none"}, "notes_on_the_results": {"notes": ["Without the coupling, neither edge is a threefold level that lies clear of the other bands, so no split-off energy is given."]}, "run_times": {"this_property": ["r²SCAN+SOC single point with band energies (12 atoms, 81 k-points, with a search for the band edges over many further k-points): 21 s on 16 vCPUs (AMD EPYC)."]}}